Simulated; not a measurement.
{"material": "amorphous Ge₀.₇Zr₀.₃O₂ on GaN", "family": "amorphous insulators on GaN and silicon carbide", "design": {"channel": "GaN", "host": "Ge", "guest": "Zr", "share": 0.3, "nitrogen": 0}, "what": "one periodic stack of amorphous Ge₀.₇Zr₀.₃O₂ and GaN(0001), with two interfaces", "formula": "Ga120Zr12Ge28H18N120O89", "method": "Quenched from the melt with the learned potential PET-MAD, and partly relaxed in r²SCAN with the channel's inner planes held. The barriers use this stack's line-up, HSE06 edges for the channel, and dielectric-dependent PBE0 edges for the vibrating glass. The channel is two mirrored halves, whose backs are capped with hydrogen and face each other across a gap.", "check_against_measurements": {"summary": "Barriers for holes were compared with 18 photoemission values from three groups, mostly of simple oxides on GaN. A change of insulator within one group's values was 0.63 eV off, against 1.03 eV for predicting no change, but among the metal oxides alone it was hardly better than predicting no change. Barriers for electrons failed the same check (1.6 eV off, no better than no change), and oxynitrides, the interface's own dipole and the other properties are unchecked.", "properties": {"barrier for holes": {"bar": "missed, with an error in a change of 0.63 eV, where 0.5 was allowed and predicting no change gives 1.03", "least_change_taken_as_resolved": "0.65 eV"}}, "failed": {"barrier for electrons": "an error in a change of 1.63 eV, against a bar of 0.50 and 1.60 for predicting no change"}}, "known_limit": "Against 12 measured cases on GaN and SiC, ten of this method's conduction edges were within about 0.8 eV, as often high as low. MgO's was about 3 eV too low, and that of an oxide of Al and Ti 1.5 eV too high. So a change in the barrier for electrons between insulators was no better than predicting none.", "caveats": ["By our own rule, a cell is partly crystallised if its cations' strongest Bragg peak is over half a perfect crystal's. Glassy ones have 0.15 to 0.4 of it, and some lie between.", "The hybrid's gaps of these glasses can miss those of real films by about 2 eV either way. Silica's is 9.9 eV against a measured 8.9 (Afanas'ev and Stesmans, 2000), and MgO's barriers on GaN are 2.3 eV for holes and 0.1 for electrons, against a measured 1.2 and 2.8 (Supardan and colleagues, 2019)."], "quench_ps": 13.8, "partly_crystallised": false, "strongest_bragg_peak_of_the_cations": 0.211, "barriers_ev": {"electrons": 1.323, "holes": 1.864}, "r2scan_gap_at_one_k_point_ev": 2.379, "largest_force_left_ev_angstrom": 0.052, "structure_from_learned_potential": {"lattice_angstrom": [[9.567, 5.524, 0.0], [-9.567, 5.524, 0.0], [0.0, 0.0, 49.06]], "sites_fractional": [["Ga", 0.0093, 0.5089, 0.5717], ["Ga", 0.1676, 0.8374, 0.5707], ["Ga", 0.0058, 0.0052, 0.5703], ["Ga", 0.1695, 0.3359, 0.5735], ["Ga", 0.3377, 0.6709, 0.571], ["Ga", 0.3342, 0.1678, 0.5711], ["Ga", 0.499, 0.4994, 0.5712], ["Ga", 0.6733, 0.8407, 0.5726], ["Ga", 0.4969, 0.0008, 0.5711], ["Ga", 0.6633, 0.3333, 0.5725], ["Ga", 0.8318, 0.6673, 0.5721], ["Ga", 0.8413, 0.1814, 0.5738], ["N", 0.1713, 0.6738, 0.5577], ["N", 0.3327, 0.0024, 0.5579], ["N", 0.1709, 0.1714, 0.5584], ["N", 0.3328, 0.5014, 0.5589], ["N", 0.5067, 0.839, 0.559], ["N", 0.5001, 0.3328, 0.5579], ["N", 0.6669, 0.6696, 0.5591], ["N", 0.8398, 0.012, 0.5596], ["N", 0.6686, 0.1687, 0.5597], ["N", 0.8346, 0.5008, 0.5605], ["N", 0.9983, 0.8325, 0.5585], ["N", 0.0061, 0.341, 0.5592], ["Ga", 0.1673, 0.6675, 0.5186], ["Ga", 0.3333, 0.0004, 0.5185], ["Ga", 0.1676, 0.1679, 0.5189], ["Ga", 0.3326, 0.4996, 0.5193], ["Ga", 0.5012, 0.8341, 0.5192], ["Ga", 0.5001, 0.333, 0.5187], ["Ga", 0.6665, 0.6672, 0.5193], ["Ga", 0.834, 0.0022, 0.5195], ["Ga", 0.6675, 0.1671, 0.5196], ["Ga", 0.8335, 0.4999, 0.5196], ["Ga", 0.9997, 0.8328, 0.5188], ["Ga", 0.0009, 0.3339, 0.5195], ["N", 0.0, 0.5, 0.5059], ["N", 0.1667, 0.8333, 0.5059], ["N", 0.0, 0.0, 0.5059], ["N", 0.1667, 0.3333, 0.5059], ["N", 0.3333, 0.6667, 0.5059], ["N", 0.3333, 0.1667, 0.5059], ["N", 0.5, 0.5, 0.5059], ["N", 0.6667, 0.8333, 0.5059], ["N", 0.5, 0.0, 0.5059], ["N", 0.6667, 0.3333, 0.5059], ["N", 0.8333, 0.6667, 0.5059], ["N", 0.8333, 0.1667, 0.5059], ["Ga", 0.0, 0.5, 0.466], ["Ga", 0.1667, 0.8333, 0.466], ["Ga", 0.0, 0.0, 0.466], ["Ga", 0.1667, 0.3333, 0.466], ["Ga", 0.3333, 0.6667, 0.466], ["Ga", 0.3333, 0.1667, 0.466], ["Ga", 0.5, 0.5, 0.466], ["Ga", 0.6667, 0.8333, 0.466], ["Ga", 0.5, 0.0, 0.466], ["Ga", 0.6667, 0.3333, 0.466], ["Ga", 0.8333, 0.6667, 0.466], ["Ga", 0.8333, 0.1667, 0.466], ["N", 0.1667, 0.6667, 0.453], ["N", 0.3333, 1.0, 0.453], ["N", 0.1667, 0.1667, 0.453], ["N", 0.3333, 0.5, 0.453], ["N", 0.5, 0.8333, 0.453], ["N", 0.5, 0.3333, 0.453], ["N", 0.6667, 0.6667, 0.453], ["N", 0.8333, 1.0, 0.453], ["N", 0.6667, 0.1667, 0.453], ["N", 0.8333, 0.5, 0.453], ["N", 0.0, 0.8333, 0.453], ["N", 1.0, 0.3333, 0.453], ["Ga", 0.1667, 0.6667, 0.4131], ["Ga", 0.3333, 1.0, 0.4131], ["Ga", 0.1667, 0.1667, 0.4131], ["Ga", 0.3333, 0.5, 0.4131], ["Ga", 0.5, 0.8333, 0.4131], ["Ga", 0.5, 0.3333, 0.4131], ["Ga", 0.6667, 0.6667, 0.4131], ["Ga", 0.8333, 1.0, 0.4131], ["Ga", 0.6667, 0.1667, 0.4131], ["Ga", 0.8333, 0.5, 0.4131], ["Ga", 0.0, 0.8333, 0.4131], ["Ga", 1.0, 0.3333, 0.4131], ["N", 0.0, 0.5, 0.4], ["N", 0.1667, 0.8333, 0.4], ["N", 0.0, 0.0, 0.4], ["N", 0.1667, 0.3333, 0.4], ["N", 0.3333, 0.6667, 0.4], ["N", 0.3333, 0.1667, 0.4], ["N", 0.5, 0.5, 0.4], ["N", 0.6667, 0.8333, 0.4], ["N", 0.5, 0.0, 0.4], ["N", 0.6667, 0.3333, 0.4], ["N", 0.8333, 0.6667, 0.4], ["N", 0.8333, 0.1667, 0.4], ["Ga", 0.0, 0.5, 0.3601], ["Ga", 0.1667, 0.8333, 0.3601], ["Ga", 0.0, 0.0, 0.3601], ["Ga", 0.1667, 0.3333, 0.3601], ["Ga", 0.3333, 0.6667, 0.3601], ["Ga", 0.3333, 0.1667, 0.3601], ["Ga", 0.5, 0.5, 0.3601], ["Ga", 0.6667, 0.8333, 0.3601], ["Ga", 0.5, 0.0, 0.3601], ["Ga", 0.6667, 0.3333, 0.3601], ["Ga", 0.8333, 0.6667, 0.3601], ["Ga", 0.8333, 0.1667, 0.3601], ["N", 0.1667, 0.6667, 0.3471], ["N", 0.3333, 1.0, 0.3471], ["N", 0.1667, 0.1667, 0.3471], ["N", 0.3333, 0.5, 0.3471], ["N", 0.5, 0.8333, 0.3471], ["N", 0.5, 0.3333, 0.3471], ["N", 0.6667, 0.6667, 0.3471], ["N", 0.8333, 1.0, 0.3471], ["N", 0.6667, 0.1667, 0.3471], ["N", 0.8333, 0.5, 0.3471], ["N", 0.0, 0.8333, 0.3471], ["N", 1.0, 0.3333, 0.3471], ["H", 0.3333, 1.0, 0.3263], ["H", 0.1667, 0.1667, 0.3263], ["H", 0.3333, 0.5, 0.3263], ["H", 0.5, 0.8333, 0.3263], ["H", 0.6667, 0.6667, 0.3263], ["H", 0.6667, 0.1667, 0.3263], ["H", 0.8333, 0.5, 0.3263], ["H", 0.0, 0.8333, 0.3263], ["H", 1.0, 0.3333, 0.3263], ["Ga", 0.0028, 0.5003, 0.0007], ["Ga", 0.1726, 0.8335, 0.9984], ["Ga", 0.0067, 0.9989, 0.997], ["Ga", 0.1653, 0.3307, 0.999], ["Ga", 0.3336, 0.6632, 0.0012], ["Ga", 0.3413, 0.1697, 0.0006], ["Ga", 0.5045, 0.5086, 0.9979], ["Ga", 0.6731, 0.8336, 0.0006], ["Ga", 0.5024, 0.9959, 0.004], ["Ga", 0.6731, 0.3424, 0.9999], ["Ga", 0.8271, 0.6584, 0.0], ["Ga", 0.8354, 0.1666, 0.0016], ["N", 0.1678, 0.6682, 0.0133], ["N", 0.3355, 0.9992, 0.0137], ["N", 0.1704, 0.1656, 0.0121], ["N", 0.3313, 0.4955, 0.0128], ["N", 0.5038, 0.8293, 0.0142], ["N", 0.5052, 0.3408, 0.0121], ["N", 0.6683, 0.667, 0.0144], ["N", 0.8419, 0.0031, 0.0121], ["N", 0.6691, 0.1696, 0.0133], ["N", 0.8383, 0.4999, 0.0143], ["N", 0.0, 0.8283, 0.0108], ["N", 0.0006, 0.3319, 0.0138], ["Ga", 0.1666, 0.6672, 0.0528], ["Ga", 0.3326, 0.9995, 0.0532], ["Ga", 0.1666, 0.1665, 0.0521], ["Ga", 0.3332, 0.4988, 0.0524], ["Ga", 0.5006, 0.8318, 0.0535], ["Ga", 0.501, 0.3354, 0.0523], ["Ga", 0.6664, 0.666, 0.0531], ["Ga", 0.8351, 0.0002, 0.0524], ["Ga", 0.6678, 0.1682, 0.0532], ["Ga", 0.8341, 0.5001, 0.0533], ["Ga", 0.9998, 0.8324, 0.0517], ["Ga", 0.0007, 0.3336, 0.0531], ["N", 0.0, 0.5, 0.066], ["N", 0.1667, 0.8333, 0.066], ["N", 0.0, 0.0, 0.066], ["N", 0.1667, 0.3333, 0.066], ["N", 0.3333, 0.6667, 0.066], ["N", 0.3333, 0.1667, 0.066], ["N", 0.5, 0.5, 0.066], ["N", 0.6667, 0.8333, 0.066], ["N", 0.5, 0.0, 0.066], ["N", 0.6667, 0.3333, 0.066], ["N", 0.8333, 0.6667, 0.066], ["N", 0.8333, 0.1667, 0.066], ["Ga", 0.0, 0.5, 0.1059], ["Ga", 0.1667, 0.8333, 0.1059], ["Ga", 0.0, 0.0, 0.1059], ["Ga", 0.1667, 0.3333, 0.1059], ["Ga", 0.3333, 0.6667, 0.1059], ["Ga", 0.3333, 0.1667, 0.1059], ["Ga", 0.5, 0.5, 0.1059], ["Ga", 0.6667, 0.8333, 0.1059], ["Ga", 0.5, 0.0, 0.1059], ["Ga", 0.6667, 0.3333, 0.1059], ["Ga", 0.8333, 0.6667, 0.1059], ["Ga", 0.8333, 0.1667, 0.1059], ["N", 0.1667, 0.6667, 0.1189], ["N", 0.3333, 1.0, 0.1189], ["N", 0.1667, 0.1667, 0.1189], ["N", 0.3333, 0.5, 0.1189], ["N", 0.5, 0.8333, 0.1189], ["N", 0.5, 0.3333, 0.1189], ["N", 0.6667, 0.6667, 0.1189], ["N", 0.8333, 1.0, 0.1189], ["N", 0.6667, 0.1667, 0.1189], ["N", 0.8333, 0.5, 0.1189], ["N", 0.0, 0.8333, 0.1189], ["N", 1.0, 0.3333, 0.1189], ["Ga", 0.1667, 0.6667, 0.1588], ["Ga", 0.3333, 1.0, 0.1588], ["Ga", 0.1667, 0.1667, 0.1588], ["Ga", 0.3333, 0.5, 0.1588], ["Ga", 0.5, 0.8333, 0.1588], ["Ga", 0.5, 0.3333, 0.1588], ["Ga", 0.6667, 0.6667, 0.1588], ["Ga", 0.8333, 1.0, 0.1588], ["Ga", 0.6667, 0.1667, 0.1588], ["Ga", 0.8333, 0.5, 0.1588], ["Ga", 0.0, 0.8333, 0.1588], ["Ga", 1.0, 0.3333, 0.1588], ["N", 0.0, 0.5, 0.1719], ["N", 0.1667, 0.8333, 0.1719], ["N", 0.0, 0.0, 0.1719], ["N", 0.1667, 0.3333, 0.1719], ["N", 0.3333, 0.6667, 0.1719], ["N", 0.3333, 0.1667, 0.1719], ["N", 0.5, 0.5, 0.1719], ["N", 0.6667, 0.8333, 0.1719], ["N", 0.5, 0.0, 0.1719], ["N", 0.6667, 0.3333, 0.1719], ["N", 0.8333, 0.6667, 0.1719], ["N", 0.8333, 0.1667, 0.1719], ["Ga", 0.0, 0.5, 0.2118], ["Ga", 0.1667, 0.8333, 0.2118], ["Ga", 0.0, 0.0, 0.2118], ["Ga", 0.1667, 0.3333, 0.2118], ["Ga", 0.3333, 0.6667, 0.2118], ["Ga", 0.3333, 0.1667, 0.2118], ["Ga", 0.5, 0.5, 0.2118], ["Ga", 0.6667, 0.8333, 0.2118], ["Ga", 0.5, 0.0, 0.2118], ["Ga", 0.6667, 0.3333, 0.2118], ["Ga", 0.8333, 0.6667, 0.2118], ["Ga", 0.8333, 0.1667, 0.2118], ["N", 0.1667, 0.6667, 0.2248], ["N", 0.3333, 1.0, 0.2248], ["N", 0.1667, 0.1667, 0.2248], ["N", 0.3333, 0.5, 0.2248], ["N", 0.5, 0.8333, 0.2248], ["N", 0.5, 0.3333, 0.2248], ["N", 0.6667, 0.6667, 0.2248], ["N", 0.8333, 1.0, 0.2248], ["N", 0.6667, 0.1667, 0.2248], ["N", 0.8333, 0.5, 0.2248], ["N", 0.0, 0.8333, 0.2248], ["N", 1.0, 0.3333, 0.2248], ["H", 0.3333, 1.0, 0.2456], ["H", 0.1667, 0.1667, 0.2456], ["H", 0.3333, 0.5, 0.2456], ["H", 0.5, 0.8333, 0.2456], ["H", 0.6667, 0.6667, 0.2456], ["H", 0.6667, 0.1667, 0.2456], ["H", 0.8333, 0.5, 0.2456], ["H", 0.0, 0.8333, 0.2456], ["H", 1.0, 0.3333, 0.2456], ["O", 0.7487, 0.8157, 0.7108], ["O", 0.4836, 0.6593, 0.7382], ["O", 0.6271, 0.4662, 0.6525], ["O", 0.3202, 0.6847, 0.965], ["Ge", 0.9359, 0.9627, 0.8378], ["O", 0.3603, 0.3056, 0.6533], ["O", 0.4826, 0.5457, 0.9622], ["O", 0.8666, 0.1103, 0.6974], ["O", 0.048, 0.2653, 0.7329], ["O", 0.0831, 0.7273, 0.8229], ["O", 0.9702, 0.3351, 0.9144], ["Zr", 0.0569, 0.3158, 0.8203], ["Ge", 0.6843, 0.4016, 0.8443], ["O", 0.5231, 0.361, 0.9227], ["Ge", 0.5978, 0.0245, 0.7655], ["O", 0.7129, 0.8691, 0.6093], ["Ge", 0.9946, 0.3409, 0.949], ["Zr", 0.9724, 0.409, 0.643], ["O", 0.4781, 0.7075, 0.682], ["Ge", 0.6915, 0.4797, 0.9368], ["O", 0.6583, 0.4047, 0.7599], ["Ge", 0.4903, 0.3389, 0.6264], ["O", 0.3472, 0.9727, 0.8155], ["O", 0.4219, 0.9599, 0.7566], ["Ge", 0.6522, 0.1485, 0.9508], ["O", 0.3459, 0.168, 0.7058], ["O", 0.9603, 0.1289, 0.8399], ["O", 0.4818, 0.0202, 0.6085], ["O", 0.6892, 0.5379, 0.8627], ["O", 0.1147, 0.139, 0.6859], ["O", 0.8449, 0.241, 0.6108], ["O", 0.9953, 0.6467, 0.8764], ["O", 0.627, 0.0121, 0.6622], ["O", 0.8172, 0.504, 0.9126], ["O", 0.355, 0.1568, 0.964], ["O", 0.3775, 0.2037, 0.7865], ["O", 0.3258, 0.8569, 0.6486], ["Ge", 0.5948, 0.6963, 0.9439], ["Zr", 0.8233, 0.6773, 0.8883], ["O", 0.0335, 0.8279, 0.9144], ["O", 0.7996, 0.8583, 0.8148], ["Zr", 0.3188, 0.7388, 0.6825], ["O", 0.9126, 0.4103, 0.7409], ["O", 0.3277, 0.3857, 0.7578], ["Ge", 0.1383, 0.952, 0.9412], ["O", 0.9068, 0.6339, 0.7752], ["O", 0.689, 0.6428, 0.9211], ["O", 0.4873, 0.1618, 0.6511], ["Ge", 0.1845, 0.9042, 0.8307], ["Zr", 0.9381, 0.7795, 0.742], ["O", 0.142, 0.2946, 0.6101], ["O", 0.7358, 0.5581, 0.9688], ["O", 0.7113, 0.8323, 0.9646], ["O", 0.6617, 0.2982, 0.7073], ["O", 0.1179, 0.306, 0.9625], ["Ge", 0.3963, 0.4833, 0.7288], ["Ge", 0.5751, 0.7773, 0.7121], ["Ge", 0.7953, 0.6045, 0.6438], ["Ge", 0.4257, 0.1862, 0.9317], ["Ge", 0.7781, 0.8686, 0.7801], ["Ge", 0.337, 0.0102, 0.6315], ["O", 0.0241, 0.9879, 0.6075], ["O", 0.2665, 0.0629, 0.9164], ["O", 0.8287, 0.7739, 0.6561], ["Ge", 0.2818, 0.8496, 0.7356], ["O", 0.8282, 0.6896, 0.6104], ["O", 0.6647, 0.3062, 0.9616], ["O", 0.5371, 0.1103, 0.9226], ["Ge", 0.2156, 0.7036, 0.6241], ["O", 0.3279, 0.1569, 0.6103], ["O", 0.2472, 0.352, 0.8116], ["O", 0.1987, 0.0111, 0.6546], ["O", 0.9242, 0.9425, 0.759], ["Ge", 0.7049, 0.5412, 0.7835], ["Ge", 0.21, 0.0178, 0.6916], ["Ge", 0.9765, 0.5865, 0.8029], ["O", 0.2631, 0.6956, 0.7218], ["O", 0.7794, 0.3394, 0.8611], ["Ge", 0.7694, 0.4312, 0.7319], ["O", 0.9157, 0.5578, 0.6519], ["Zr", 0.1456, 0.1773, 0.6391], ["O", 0.0553, 0.5454, 0.6085], ["O", 0.2465, 0.7511, 0.9072], ["O", 0.1919, 0.8448, 0.6089], ["O", 0.4777, 0.4642, 0.6072], ["Zr", 0.8993, 0.9547, 0.6864], ["O", 0.8413, 0.6004, 0.7197], ["O", 0.5185, 0.771, 0.9237], ["O", 0.2883, 0.911, 0.7005], ["O", 0.5337, 0.9891, 0.9665], ["O", 0.1354, 0.8352, 0.7509], ["O", 0.6092, 0.1362, 0.7924], ["O", 0.5263, 0.2589, 0.8348], ["O", 0.5245, 0.4639, 0.7115], ["Zr", 0.697, 0.1222, 0.6963], ["O", 0.2244, 0.9201, 0.8655], ["Zr", 0.9507, 0.4382, 0.883], ["O", 0.9873, 0.4796, 0.9636], ["Ge", 0.9167, 0.2625, 0.7536], ["O", 0.0315, 0.9905, 0.9599], ["O", 0.935, 0.2132, 0.7856], ["Ge", 0.1024, 0.2866, 0.6989], ["O", 0.6313, 0.3197, 0.6101], ["O", 0.346, 0.6895, 0.6076], ["O", 0.0949, 0.991, 0.823], ["O", 0.736, 0.1399, 0.7431], ["O", 0.0688, 0.3203, 0.6647], ["Ge", 0.377, 0.3618, 0.7904], ["Ge", 0.8592, 0.8777, 0.6244], ["O", 0.9242, 0.0288, 0.6476], ["Zr", 0.5023, 0.3207, 0.6863], ["O", 0.7273, 0.6957, 0.7668], ["Ge", 0.4674, 0.1445, 0.8065], ["O", 0.1711, 0.5992, 0.6553], ["O", 0.786, 0.4972, 0.8141], ["O", 0.2069, 0.8615, 0.9602], ["O", 0.7908, 0.2797, 0.6624], ["O", 0.8899, 0.8526, 0.8665], ["O", 0.5459, 0.4913, 0.8012], ["O", 0.5598, 0.9283, 0.7143], ["O", 0.0342, 0.4725, 0.8], ["O", 0.6367, 0.8955, 0.7746], ["Ge", 0.14, 0.798, 0.8907], ["O", 0.037, 0.9014, 0.7047], ["Zr", 0.6584, 0.145, 0.6331], ["Zr", 0.3827, 0.8223, 0.9381], ["O", 0.2691, 0.4361, 0.703], ["O", 0.8221, 0.1778, 0.9603], ["O", 0.0626, 0.4187, 0.8553]]}, "structure_after_r2scan": {"lattice_angstrom": [[9.567, 5.524, 0.0], [-9.567, 5.524, 0.0], [0.0, 0.0, 49.06]], "sites_fractional": [["Ga", 0.0068, 0.5062, 0.5713], ["Ga", 0.1654, 0.8347, 0.5703], ["Ga", 0.0035, 0.0026, 0.5705], ["Ga", 0.1671, 0.3334, 0.5735], ["Ga", 0.3359, 0.6685, 0.5711], ["Ga", 0.3318, 0.1656, 0.5708], ["Ga", 0.497, 0.4961, 0.5716], ["Ga", 0.6706, 0.838, 0.5725], ["Ga", 0.4945, 0.9984, 0.5711], ["Ga", 0.6615, 0.3309, 0.5724], ["Ga", 0.8298, 0.6652, 0.572], ["Ga", 0.8389, 0.1784, 0.5737], ["N", 0.1697, 0.6715, 0.5576], ["N", 0.3307, 0.0003, 0.5577], ["N", 0.1684, 0.1689, 0.5584], ["N", 0.3315, 0.4991, 0.5591], ["N", 0.5044, 0.8368, 0.559], ["N", 0.4984, 0.3303, 0.5578], ["N", 0.6645, 0.6669, 0.5593], ["N", 0.8378, 0.0092, 0.5596], ["N", 0.6664, 0.1663, 0.5596], ["N", 0.8326, 0.499, 0.5604], ["N", 0.9965, 0.8305, 0.5585], ["N", 0.0039, 0.3384, 0.5591], ["Ga", 0.1672, 0.6673, 0.5185], ["Ga", 0.3331, 0.0003, 0.5184], ["Ga", 0.1672, 0.1677, 0.5189], ["Ga", 0.3325, 0.4993, 0.5194], ["Ga", 0.501, 0.8339, 0.5192], ["Ga", 0.4999, 0.3329, 0.5187], ["Ga", 0.6661, 0.6667, 0.5193], ["Ga", 0.8337, 0.0019, 0.5195], ["Ga", 0.6671, 0.1667, 0.5195], ["Ga", 0.8331, 0.4998, 0.5196], ["Ga", 0.9994, 0.8326, 0.5188], ["Ga", 0.0007, 0.3336, 0.5194], ["N", 0.0, 0.5, 0.5059], ["N", 0.1667, 0.8333, 0.5059], ["N", 0.0, 0.0, 0.5059], ["N", 0.1667, 0.3333, 0.5059], ["N", 0.3333, 0.6667, 0.5059], ["N", 0.3333, 0.1667, 0.5059], ["N", 0.5, 0.5, 0.5059], ["N", 0.6667, 0.8333, 0.5059], ["N", 0.5, 0.0, 0.5059], ["N", 0.6667, 0.3333, 0.5059], ["N", 0.8333, 0.6667, 0.5059], ["N", 0.8333, 0.1667, 0.5059], ["Ga", 0.0, 0.5, 0.466], ["Ga", 0.1667, 0.8333, 0.466], ["Ga", 0.0, 0.0, 0.466], ["Ga", 0.1667, 0.3333, 0.466], ["Ga", 0.3333, 0.6667, 0.466], ["Ga", 0.3333, 0.1667, 0.466], ["Ga", 0.5, 0.5, 0.466], ["Ga", 0.6667, 0.8333, 0.466], ["Ga", 0.5, 0.0, 0.466], ["Ga", 0.6667, 0.3333, 0.466], ["Ga", 0.8333, 0.6667, 0.466], ["Ga", 0.8333, 0.1667, 0.466], ["N", 0.1667, 0.6667, 0.453], ["N", 0.3333, 1.0, 0.453], ["N", 0.1667, 0.1667, 0.453], ["N", 0.3333, 0.5, 0.453], ["N", 0.5, 0.8333, 0.453], ["N", 0.5, 0.3333, 0.453], ["N", 0.6667, 0.6667, 0.453], ["N", 0.8333, 1.0, 0.453], ["N", 0.6667, 0.1667, 0.453], ["N", 0.8333, 0.5, 0.453], ["N", 0.0, 0.8333, 0.453], ["N", 1.0, 0.3333, 0.453], ["Ga", 0.1667, 0.6667, 0.4131], ["Ga", 0.3333, 1.0, 0.4131], ["Ga", 0.1667, 0.1667, 0.4131], ["Ga", 0.3333, 0.5, 0.4131], ["Ga", 0.5, 0.8333, 0.4131], ["Ga", 0.5, 0.3333, 0.4131], ["Ga", 0.6667, 0.6667, 0.4131], ["Ga", 0.8333, 1.0, 0.4131], ["Ga", 0.6667, 0.1667, 0.4131], ["Ga", 0.8333, 0.5, 0.4131], ["Ga", 0.0, 0.8333, 0.4131], ["Ga", 1.0, 0.3333, 0.4131], ["N", 0.0, 0.5, 0.4], ["N", 0.1667, 0.8333, 0.4], ["N", 0.0, 0.0, 0.4], ["N", 0.1667, 0.3333, 0.4], ["N", 0.3333, 0.6667, 0.4], ["N", 0.3333, 0.1667, 0.4], ["N", 0.5, 0.5, 0.4], ["N", 0.6667, 0.8333, 0.4], ["N", 0.5, 0.0, 0.4], ["N", 0.6667, 0.3333, 0.4], ["N", 0.8333, 0.6667, 0.4], ["N", 0.8333, 0.1667, 0.4], ["Ga", 0.0, 0.5, 0.3601], ["Ga", 0.1667, 0.8333, 0.3601], ["Ga", 0.0, 0.0, 0.3601], ["Ga", 0.1667, 0.3333, 0.3601], ["Ga", 0.3333, 0.6667, 0.3601], ["Ga", 0.3333, 0.1667, 0.3601], ["Ga", 0.5, 0.5, 0.3601], ["Ga", 0.6667, 0.8333, 0.3601], ["Ga", 0.5, 0.0, 0.3601], ["Ga", 0.6667, 0.3333, 0.3601], ["Ga", 0.8333, 0.6667, 0.3601], ["Ga", 0.8333, 0.1667, 0.3601], ["N", 0.1667, 0.6667, 0.3471], ["N", 0.3333, 1.0, 0.3471], ["N", 0.1667, 0.1667, 0.3471], ["N", 0.3333, 0.5, 0.3471], ["N", 0.5, 0.8333, 0.3471], ["N", 0.5, 0.3333, 0.3471], ["N", 0.6667, 0.6667, 0.3471], ["N", 0.8333, 1.0, 0.3471], ["N", 0.6667, 0.1667, 0.3471], ["N", 0.8333, 0.5, 0.3471], ["N", 0.0, 0.8333, 0.3471], ["N", 1.0, 0.3333, 0.3471], ["H", 0.3333, 1.0, 0.3263], ["H", 0.1667, 0.1667, 0.3263], ["H", 0.3333, 0.5, 0.3263], ["H", 0.5, 0.8333, 0.3263], ["H", 0.6667, 0.6667, 0.3263], ["H", 0.6667, 0.1667, 0.3263], ["H", 0.8333, 0.5, 0.3263], ["H", 0.0, 0.8333, 0.3263], ["H", 1.0, 0.3333, 0.3263], ["Ga", 0.0005, 0.4999, 0.0007], ["Ga", 0.1693, 0.8333, 0.9983], ["Ga", 0.0041, 0.9981, 0.9972], ["Ga", 0.1624, 0.3297, 0.9989], ["Ga", 0.331, 0.6635, 0.001], ["Ga", 0.339, 0.1695, 0.0008], ["Ga", 0.5014, 0.5087, 0.9982], ["Ga", 0.6706, 0.8329, 0.0004], ["Ga", 0.4991, 0.9945, 0.0039], ["Ga", 0.6696, 0.3399, 0.0005], ["Ga", 0.8248, 0.6571, 1.0], ["Ga", 0.8328, 0.1659, 0.0015], ["N", 0.1653, 0.668, 0.0132], ["N", 0.3331, 0.9985, 0.0136], ["N", 0.1681, 0.1652, 0.0121], ["N", 0.3284, 0.4953, 0.0127], ["N", 0.5017, 0.8288, 0.0142], ["N", 0.5032, 0.3408, 0.0123], ["N", 0.6665, 0.6669, 0.0143], ["N", 0.8394, 0.0024, 0.012], ["N", 0.6665, 0.1679, 0.0133], ["N", 0.8355, 0.4984, 0.0142], ["N", 0.9976, 0.8277, 0.0109], ["N", 0.9981, 0.3312, 0.0137], ["Ga", 0.1662, 0.6673, 0.0528], ["Ga", 0.3322, 0.9994, 0.0532], ["Ga", 0.1663, 0.1666, 0.0521], ["Ga", 0.3326, 0.4988, 0.0524], ["Ga", 0.5004, 0.8317, 0.0535], ["Ga", 0.5006, 0.3354, 0.0524], ["Ga", 0.6663, 0.6661, 0.0531], ["Ga", 0.8348, 0.0001, 0.0524], ["Ga", 0.6673, 0.1678, 0.0533], ["Ga", 0.834, 0.5001, 0.0533], ["Ga", 0.9995, 0.8323, 0.0517], ["Ga", 0.0004, 0.3336, 0.0531], ["N", 0.0, 0.5, 0.066], ["N", 0.1667, 0.8333, 0.066], ["N", 0.0, 0.0, 0.066], ["N", 0.1667, 0.3333, 0.066], ["N", 0.3333, 0.6667, 0.066], ["N", 0.3333, 0.1667, 0.066], ["N", 0.5, 0.5, 0.066], ["N", 0.6667, 0.8333, 0.066], ["N", 0.5, 0.0, 0.066], ["N", 0.6667, 0.3333, 0.066], ["N", 0.8333, 0.6667, 0.066], ["N", 0.8333, 0.1667, 0.066], ["Ga", 0.0, 0.5, 0.1059], ["Ga", 0.1667, 0.8333, 0.1059], ["Ga", 0.0, 0.0, 0.1059], ["Ga", 0.1667, 0.3333, 0.1059], ["Ga", 0.3333, 0.6667, 0.1059], ["Ga", 0.3333, 0.1667, 0.1059], ["Ga", 0.5, 0.5, 0.1059], ["Ga", 0.6667, 0.8333, 0.1059], ["Ga", 0.5, 0.0, 0.1059], ["Ga", 0.6667, 0.3333, 0.1059], ["Ga", 0.8333, 0.6667, 0.1059], ["Ga", 0.8333, 0.1667, 0.1059], ["N", 0.1667, 0.6667, 0.1189], ["N", 0.3333, 1.0, 0.1189], ["N", 0.1667, 0.1667, 0.1189], ["N", 0.3333, 0.5, 0.1189], ["N", 0.5, 0.8333, 0.1189], ["N", 0.5, 0.3333, 0.1189], ["N", 0.6667, 0.6667, 0.1189], ["N", 0.8333, 1.0, 0.1189], ["N", 0.6667, 0.1667, 0.1189], ["N", 0.8333, 0.5, 0.1189], ["N", 0.0, 0.8333, 0.1189], ["N", 1.0, 0.3333, 0.1189], ["Ga", 0.1667, 0.6667, 0.1588], ["Ga", 0.3333, 1.0, 0.1588], ["Ga", 0.1667, 0.1667, 0.1588], ["Ga", 0.3333, 0.5, 0.1588], ["Ga", 0.5, 0.8333, 0.1588], ["Ga", 0.5, 0.3333, 0.1588], ["Ga", 0.6667, 0.6667, 0.1588], ["Ga", 0.8333, 1.0, 0.1588], ["Ga", 0.6667, 0.1667, 0.1588], ["Ga", 0.8333, 0.5, 0.1588], ["Ga", 0.0, 0.8333, 0.1588], ["Ga", 1.0, 0.3333, 0.1588], ["N", 0.0, 0.5, 0.1719], ["N", 0.1667, 0.8333, 0.1719], ["N", 0.0, 0.0, 0.1719], ["N", 0.1667, 0.3333, 0.1719], ["N", 0.3333, 0.6667, 0.1719], ["N", 0.3333, 0.1667, 0.1719], ["N", 0.5, 0.5, 0.1719], ["N", 0.6667, 0.8333, 0.1719], ["N", 0.5, 0.0, 0.1719], ["N", 0.6667, 0.3333, 0.1719], ["N", 0.8333, 0.6667, 0.1719], ["N", 0.8333, 0.1667, 0.1719], ["Ga", 0.0, 0.5, 0.2118], ["Ga", 0.1667, 0.8333, 0.2118], ["Ga", 0.0, 0.0, 0.2118], ["Ga", 0.1667, 0.3333, 0.2118], ["Ga", 0.3333, 0.6667, 0.2118], ["Ga", 0.3333, 0.1667, 0.2118], ["Ga", 0.5, 0.5, 0.2118], ["Ga", 0.6667, 0.8333, 0.2118], ["Ga", 0.5, 0.0, 0.2118], ["Ga", 0.6667, 0.3333, 0.2118], ["Ga", 0.8333, 0.6667, 0.2118], ["Ga", 0.8333, 0.1667, 0.2118], ["N", 0.1667, 0.6667, 0.2248], ["N", 0.3333, 1.0, 0.2248], ["N", 0.1667, 0.1667, 0.2248], ["N", 0.3333, 0.5, 0.2248], ["N", 0.5, 0.8333, 0.2248], ["N", 0.5, 0.3333, 0.2248], ["N", 0.6667, 0.6667, 0.2248], ["N", 0.8333, 1.0, 0.2248], ["N", 0.6667, 0.1667, 0.2248], ["N", 0.8333, 0.5, 0.2248], ["N", 0.0, 0.8333, 0.2248], ["N", 1.0, 0.3333, 0.2248], ["H", 0.3333, 1.0, 0.2456], ["H", 0.1667, 0.1667, 0.2456], ["H", 0.3333, 0.5, 0.2456], ["H", 0.5, 0.8333, 0.2456], ["H", 0.6667, 0.6667, 0.2456], ["H", 0.6667, 0.1667, 0.2456], ["H", 0.8333, 0.5, 0.2456], ["H", 0.0, 0.8333, 0.2456], ["H", 1.0, 0.3333, 0.2456], ["O", 0.7386, 0.8082, 0.7108], ["O", 0.4715, 0.6533, 0.7384], ["O", 0.6199, 0.4599, 0.6527], ["O", 0.3167, 0.6879, 0.965], ["Ge", 0.9182, 0.9499, 0.8362], ["O", 0.35, 0.3011, 0.6534], ["O", 0.4802, 0.5449, 0.9624], ["O", 0.8542, 0.1014, 0.6967], ["O", 0.0338, 0.2556, 0.7324], ["O", 0.08, 0.7125, 0.8228], ["O", 0.9642, 0.3341, 0.9142], ["Zr", 0.0416, 0.3047, 0.8197], ["Ge", 0.6693, 0.3918, 0.8441], ["O", 0.5168, 0.3618, 0.923], ["Ge", 0.5859, 0.0193, 0.7643], ["O", 0.7065, 0.8652, 0.6093], ["Ge", 0.9902, 0.34, 0.9488], ["Zr", 0.9665, 0.4034, 0.6424], ["O", 0.4708, 0.7026, 0.682], ["Ge", 0.6862, 0.4795, 0.937], ["O", 0.651, 0.3969, 0.7599], ["Ge", 0.4825, 0.3273, 0.6268], ["O", 0.3324, 0.9637, 0.815], ["O", 0.4108, 0.9578, 0.7555], ["Ge", 0.6471, 0.1502, 0.9508], ["O", 0.3379, 0.1608, 0.7053], ["O", 0.9491, 0.1183, 0.8392], ["O", 0.475, 0.0146, 0.6084], ["O", 0.6752, 0.528, 0.8628], ["O", 0.105, 0.1317, 0.686], ["O", 0.8395, 0.2354, 0.6107], ["O", 0.9859, 0.6423, 0.8762], ["O", 0.6066, 0.009, 0.6624], ["O", 0.8093, 0.5009, 0.9123], ["O", 0.3538, 0.1581, 0.9644], ["O", 0.3607, 0.1932, 0.7862], ["O", 0.3164, 0.8511, 0.6484], ["Ge", 0.5872, 0.6953, 0.9435], ["Zr", 0.8104, 0.6707, 0.8877], ["O", 0.0239, 0.8265, 0.914], ["O", 0.7771, 0.8494, 0.814], ["Zr", 0.3104, 0.7319, 0.682], ["O", 0.9046, 0.4063, 0.7403], ["O", 0.3126, 0.3787, 0.7578], ["Ge", 0.1285, 0.9482, 0.9408], ["O", 0.895, 0.6318, 0.776], ["O", 0.6801, 0.6411, 0.9206], ["O", 0.4789, 0.1631, 0.6499], ["Ge", 0.1674, 0.8919, 0.8293], ["Zr", 0.9291, 0.7734, 0.7419], ["O", 0.1354, 0.291, 0.6101], ["O", 0.7419, 0.5677, 0.9676], ["O", 0.7012, 0.8334, 0.9641], ["O", 0.6529, 0.2956, 0.7066], ["O", 0.1132, 0.3047, 0.9623], ["Ge", 0.3828, 0.4777, 0.729], ["Ge", 0.5656, 0.7714, 0.7124], ["Ge", 0.7875, 0.5985, 0.6436], ["Ge", 0.4187, 0.1866, 0.9317], ["Ge", 0.7612, 0.8583, 0.779], ["Ge", 0.3274, 0.0032, 0.6308], ["O", 0.0171, 0.9842, 0.6078], ["O", 0.2592, 0.0626, 0.9166], ["O", 0.8207, 0.767, 0.6562], ["Ge", 0.2715, 0.8426, 0.735], ["O", 0.8217, 0.6853, 0.6104], ["O", 0.6616, 0.3083, 0.9621], ["O", 0.5323, 0.1127, 0.9226], ["Ge", 0.2087, 0.6981, 0.6239], ["O", 0.3203, 0.1502, 0.61], ["O", 0.2335, 0.3439, 0.8116], ["O", 0.1905, 0.0057, 0.6542], ["O", 0.9106, 0.9327, 0.7589], ["Ge", 0.6918, 0.533, 0.7832], ["Ge", 0.2007, 0.0111, 0.6912], ["Ge", 0.9623, 0.5764, 0.8027], ["O", 0.2564, 0.6899, 0.7213], ["O", 0.7647, 0.3314, 0.8613], ["Ge", 0.7598, 0.4249, 0.7315], ["O", 0.9081, 0.5513, 0.6513], ["Zr", 0.1376, 0.1732, 0.6391], ["O", 0.05, 0.5409, 0.6082], ["O", 0.2443, 0.7614, 0.9063], ["O", 0.1858, 0.8403, 0.6086], ["O", 0.4731, 0.4543, 0.6074], ["Zr", 0.8892, 0.9465, 0.6865], ["O", 0.8316, 0.5948, 0.7198], ["O", 0.5087, 0.767, 0.9231], ["O", 0.2772, 0.903, 0.6999], ["O", 0.528, 0.9898, 0.9662], ["O", 0.1249, 0.8246, 0.7508], ["O", 0.5951, 0.1263, 0.792], ["O", 0.5128, 0.2484, 0.8342], ["O", 0.5118, 0.4575, 0.7122], ["Zr", 0.6873, 0.1182, 0.6959], ["O", 0.2029, 0.919, 0.8643], ["Zr", 0.9387, 0.4328, 0.8825], ["O", 0.9854, 0.4794, 0.9636], ["Ge", 0.9058, 0.2574, 0.7533], ["O", 0.0254, 0.99, 0.96], ["O", 0.9213, 0.2008, 0.7849], ["Ge", 0.0916, 0.2785, 0.6986], ["O", 0.6278, 0.314, 0.6099], ["O", 0.3405, 0.6857, 0.6077], ["O", 0.068, 0.9655, 0.8196], ["O", 0.7243, 0.1398, 0.7427], ["O", 0.0602, 0.3119, 0.6643], ["Ge", 0.3618, 0.3519, 0.7901], ["Ge", 0.8519, 0.8728, 0.6246], ["O", 0.915, 0.0223, 0.6478], ["Zr", 0.4913, 0.3186, 0.6862], ["O", 0.7105, 0.6853, 0.7663], ["Ge", 0.4529, 0.1348, 0.8057], ["O", 0.1643, 0.5916, 0.655], ["O", 0.7726, 0.4896, 0.8142], ["O", 0.1989, 0.8599, 0.9599], ["O", 0.7854, 0.2737, 0.6621], ["O", 0.8756, 0.8425, 0.8651], ["O", 0.5317, 0.479, 0.8007], ["O", 0.5557, 0.9249, 0.7149], ["O", 0.0126, 0.457, 0.7988], ["O", 0.6229, 0.8886, 0.7729], ["Ge", 0.1293, 0.7973, 0.8899], ["O", 0.0282, 0.8952, 0.7048], ["Zr", 0.6516, 0.1432, 0.6326], ["Zr", 0.3778, 0.8238, 0.9377], ["O", 0.256, 0.4303, 0.7032], ["O", 0.8171, 0.1788, 0.9603], ["O", 0.046, 0.409, 0.8543]]}, "definitions": "The barrier for holes is the channel's valence edge less the insulator's, and that for electrons is the insulator's conduction edge less the channel's. By our own rule, the glass's valence edge passes over one filled level for every 20 anions, which in oxides usually puts it 0.2 to 0.7 eV under the highest, and with nitrogen can put it further. Its conduction edge passes over up to as many empty levels that are spread over fewer than ten atoms.", "run_times": ["r²SCAN and HSE06 on the channel's crystal (4 atoms): 11 s on 16 vCPUs (Intel Xeon).", "melt, quench and vibrations of the glass with PET-MAD, 6 runs (111 atoms): 2,036 to 2,471 s each on 4 vCPUs (AMD EPYC).", "r²SCAN relaxation of the glass in the DFT code, 6 runs (111 atoms): 193 to 718 s each on 16 vCPUs (AMD EPYC, Intel Xeon).", "levels of the glass in the DFT code, once with HSE06 and twice with dielectric-dependent PBE0, 6 runs (111 atoms): 294 to 1,999 s each on 16 vCPUs (AMD EPYC, Intel Xeon).", "melt and quench of the insulator on the channel with PET-MAD, 10 runs (297 atoms): 1,372 to 2,050 s each on 16 vCPUs (AMD EPYC).", "r²SCAN relaxation of the stack in the DFT code, 10 runs (387 atoms): 404 to 2,737 s each on 16 vCPUs (AMD EPYC, Intel Xeon)."]}